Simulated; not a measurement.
{"formula": "LuNiBi", "space_group": "F-43m", "property": "effective masses", "method": {"name": "r²SCAN without spin–orbit coupling or phonons, as the bare bands' conductivity masses, averaged over each edge's carriers at 300 K", "program": "The DFT code and BoltzTraP2 26.3.1", "known_error": "We have no test on the edges of a gap that may lie between d levels, whose masses depend strongly on the functional."}, "notes": ["The distance to the next band is the least at one k-point, among the states within 0.1 eV of the edge.", "Spin–orbit coupling on its heavy atoms can change the masses markedly.", "Spin–orbit coupling splits a degenerate valence top, and in our tests on nine cubic crystals made the holes' density-of-states mass 1.8 times lighter.", "The remaining notes are on the crystal's structure and ground state.", "Without spin–orbit coupling, the gap in r²SCAN of a compound of Pb, Bi or Po can be far wider than the real one, as it is in PbTe and Bi₂Te₃."], "structure": {"cell": {"a": 6.352}, "sites": [["Lu", "4a", 0, 0, 0], ["Ni", "4c", 0.25, 0.25, 0.25], ["Bi", "4b", 0.5, 0.5, 0.5]], "relaxed_in": "r²SCAN", "starting_structure": "a calculated one from the Materials Project"}, "values": {"electron_mass_mₑ": 0.56, "electron_density_of_states_mass_mₑ": 2.7, "effective_density_of_conduction_states_at_300_K_per_cm3": 1.1e+20, "conduction_bottom_at": "X", "distance_to_the_next_conduction_band_eV": 1.3, "hole_mass_mₑ": 0.24, "hole_density_of_states_mass_mₑ": 0.75, "effective_density_of_valence_states_at_300_K_per_cm3": 1.6e+19, "valence_top_at": "Γ", "distance_to_the_next_valence_band_eV": 0.0}, "ground_state": {"method": "r²SCAN", "program": "dft", "energy_above_hull_meV_per_atom": 0, "magnetic_order": "none"}, "notes_on_the_results": {"notes": ["Three bands meet at the valence top."]}, "run_times": {"this_property": ["r²SCAN single point with band energies, 7 runs (3 atoms, 7×7×7 k-mesh): from 5 s (bands at 1 k-point) to 13 s (bands at 320 k-points) on 4 vCPUs (AMD EPYC), summing to 67 s.", "BoltzTraP2, band interpolation and Boltzmann transport (3 atoms, 4 bands, 559 irreducible k-points): 35 s on 4 vCPUs (AMD EPYC).", "Together these used 6.8 vCPU-minutes."]}}